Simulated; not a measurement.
{"title": "Later ligand exchange, on hydroxylated rutile SnO₂(110), with 4.7 terminal OH and 4.7 bridging OH per nm²: first SnCl₄ binds at O–H and loses Cl as HCl; and in this step the grafted group loses Cl as HCl to another O–H", "sort": "later ligand exchange", "process": "Steps of this sort occur in a precursor's half-cycle of atomic layer deposition. These molecules and this surface are one of many combinations that were calculated for comparison, and need not be a working process.", "equation": "O–H* + O–SnCl₃* → (O)₂SnCl₂* + HCl", "notation": "A star marks what is bound to the surface. The atoms before a grafted atom count the surface's hydrogens that its ligands have taken, and it may be bonded to more.", "surface": "hydroxylated rutile SnO₂(110), with 4.7 terminal OH and 4.7 bridging OH per nm², carrying the product of O–H* + SnCl₄ → O–SnCl₃* + HCl. Its Sn atom is bonded to one O and one OH of the face's own", "molecules": ["SnCl₄, tin tetrachloride", "HCl, hydrogen chloride"], "series": [{"series": "on several surfaces: first SnCl₄ binds at X–H and loses Cl as HCl; and in this step the grafted group loses Cl as HCl to another X–H", "what_changes": "the surface", "here": "hydroxylated rutile SnO₂(110), with 4.7 terminal OH and 4.7 bridging OH per nm²"}, {"series": "on hydroxylated rutile SnO₂(110), with 4.7 terminal OH and 4.7 bridging OH per nm²: first SnL₄ binds at O–H and loses L as HL; and in this step the grafted group loses L as HL to another O–H", "what_changes": "the ligand L", "here": "Cl"}, {"series": "on hydroxylated rutile SnO₂(110), with 4.7 terminal OH and 4.7 bridging OH per nm²: SnCl₄ loses one Cl after another, the first as it arrives from the gas", "what_changes": "the number of ligands already lost", "here": 1}], "method": {"slab": "The slab was cut from the bulk crystal, with 4 trilayers, of which the lowest 2 are held. Water was split on it, at places that were sought with the learned potential PET-MAD and ranked in r²SCAN+rVV10. Its back has the same ending, which is held too. The cell has r²SCAN+rVV10's own lattice constants. Binding on this face changes with the number of layers. On the bare slab, split water is bound about 0.1 eV (6%) more weakly than with five or six. For this record DFT relaxed all but the 90 held atoms of the slab's 183 (Sn₄₉H₂₃O₁₀₈Cl₃), in a periodic cell of 11.71 by 11.71 Å at 70° (1.29 nm²) that is 30 Å high.", "dft": "Plane-wave PAW DFT in our DFT code, with a cutoff of 540 eV (around which the plane waves fade out), the Γ point alone, Gaussian smearing of 0.01 eV and a dipole correction. Each gas is one molecule in a box, at the same cutoff. Structures were converged on r²SCAN+rVV10's own forces, to 0.03 eV/Å unless a doubt says otherwise, by our optimiser, in which a learned potential only chooses the next point. Each energy is then a single point with a search for lower electronic states, magnetic ones included. The values in HSE06-D3(BJ), rev-vdW-DF2, RPBE and ωB97M-V are such single points on r²SCAN+rVV10's structures, and not those methods' own minima or saddles. RPBE has no dispersion term, so can put a state that dispersion binds, as it does a large adsorbed molecule, far too high.", "search": "Paths were searched with the potential PET-MAD (PET-MAD-S 1.6, learned from r²SCAN without spin), with D3(BJ) added. From 27 choices of reacting atoms it relaxed 207 poses with the bonds half made, tried to climb from 32 of them to saddles, and drove the bonds from 20 other starts, and found 24 paths, repeats included. The choices were of these sorts: at an OH bonded to two Sn, with that group's own hydrogen; at an OH bonded to one Sn, with that group's own hydrogen; at an OH bonded to two Sn, with the proton of a neighbour, an OH bonded to one Sn; at an OH bonded to two Sn, with the proton of a neighbour, an OH bonded to two Sn; at an O atom bonded to three Sn, with the proton of a neighbour, an OH bonded to one Sn. A second learned potential made 170 further searches for saddles. 6 of the lowest paths were then tried in DFT. The record gives one that runs downhill from the gas if there is one, and otherwise the lowest, preferring those without side reactions. Each saddle has a negative curvature in DFT, and was followed down on both sides. A lower path, or another reaction altogether, may exist.", "zero_point_terms": "They are harmonic, from the vibrations of 8 atoms at and around the reacting bonds, with all the others held. Each is for r²SCAN+rVV10's own states, and needn't suit a method whose value is between others.", "warnings": "The optimiser's points go through the program's interface for dynamics, which can warn of a trajectory's energy whenever the search jumps to an unrelated structure. A real change of electronic state at a given structure shows against its single point, and is then listed as a doubt."}, "known_errors": ["This sort of step missed our check against measurements. Against 4 measured apparent activation energies, of silanes with silica's OH and of water with Al–CH₃, with zero-point terms added, r²SCAN+rVV10 was off by 0.27 eV on average (31% of their mean size), and too low in 2. On the same structures the error was 0.26 eV (30%) in HSE06-D3(BJ), 0.28 eV (33%) in rev-vdW-DF2, 0.48 eV (56%) in RPBE. Of 5 differences over 0.3 eV between those cases, r²SCAN+rVV10 had the right sign in 3, and was off by 0.45 eV (55%) on average. One reference was measured in supercritical CO₂, and one is our slope through two measured rates. No barrier of a metal precursor, or on a nitride, was checked. As a rough test of energies, one molecule's ligand exchanges in r²SCAN+rVV10 released this share of a whole cycle's measured heat, which includes the film's condensation: 72% for Al₂O₃.", "In 97 random steps of this kind, searched with one potential, a second search with twice the tries found a path more than 0.1 eV lower, or one with no barrier, in 16, where barriers averaged 0.9 eV. Three slower ones hadn't ended, and neither search can find a mechanism that wasn't among its routes.", "On our structures, mostly of non-metals, VASP's single points repeated 133 of r²SCAN+rVV10's barriers to 0.008 eV on average (1% of their mean size), and 159 reaction energies to 0.012 eV (1%). A finer k-mesh moved such values by under 0.01 eV on average (under 1%), and by 0.17 eV at most.", "Energies are electronic ones, extrapolated to no smearing, with no zero-point, thermal or entropy terms and no spin–orbit coupling. They hold for this slab and coverage, and the slab's size wasn't varied for this case."], "reacting_bonds": {"site_and_mechanism": "at an OH bonded to two Sn, with that group's own hydrogen", "bonds_to_form": ["H175–Cl181"], "bonds_to_break": ["O174–H175"], "bonds_free_to_break_or_stay": ["Sn180–Cl181"]}, "outcome": "One saddle was found on the path. The path's largest rise is from the surface before the step to the products apart.", "values": [{"quantity": "barrier", "definition": "The energy of the saddle less that of the surface before the step.", "eV": {"r²SCAN+rVV10": 1.01, "HSE06-D3(BJ)": 1.06, "rev-vdW-DF2": 0.88, "RPBE": 0.95, "ωB97M-V": 1.14}, "agreement": "The slab's 4 methods with dispersion span 0.26 eV, or 26% of r²SCAN+rVV10's value.", "zero_point_term_to_add_eV": {"r²SCAN+rVV10": -0.13}}, {"quantity": "reverse barrier", "definition": "The energy of the saddle less that of the path's end.", "eV": {"r²SCAN+rVV10": 0.2, "HSE06-D3(BJ)": 0.25, "rev-vdW-DF2": 0.2, "RPBE": 0.21, "ωB97M-V": 0.31}, "agreement": "The slab's 4 methods with dispersion span 0.11 eV, or 55% of r²SCAN+rVV10's value.", "zero_point_term_to_add_eV": {"r²SCAN+rVV10": -0.05}}, {"quantity": "largest rise", "definition": "Each method's own largest rise from one state to a later one, between the reactants and the products, among the states that it calculated. In r²SCAN+rVV10 it's from the surface before the step to the products apart.", "eV": {"r²SCAN+rVV10": 1.31, "HSE06-D3(BJ)": 1.32, "rev-vdW-DF2": 1.12, "RPBE": 0.95, "ωB97M-V": 1.31}, "agreement": "The slab's 4 methods with dispersion span 0.20 eV, or 15% of r²SCAN+rVV10's value.", "zero_point_term_to_add_eV": {"r²SCAN+rVV10": -0.14}}, {"quantity": "reaction energy", "definition": "The energy of the products apart less that of the surface before the step. It's negative where the step releases energy. The surface after was relaxed from this path's end, and may not be in its lowest form.", "eV": {"r²SCAN+rVV10": 1.31, "HSE06-D3(BJ)": 1.32, "rev-vdW-DF2": 1.12, "RPBE": 0.8, "ωB97M-V": 1.31}, "agreement": "The slab's 4 methods with dispersion agree on the sign, and span 0.20 eV, or 15% of r²SCAN+rVV10's value. RPBE, without dispersion, has the same sign as r²SCAN+rVV10.", "zero_point_term_to_add_eV": {"r²SCAN+rVV10": -0.14}}, {"quantity": "reaction energy before anything leaves", "definition": "The energy of the path's end less that of the surface before the step.", "eV": {"r²SCAN+rVV10": 0.81, "HSE06-D3(BJ)": 0.81, "rev-vdW-DF2": 0.68, "RPBE": 0.73, "ωB97M-V": 0.83}, "agreement": "The slab's 4 methods with dispersion agree on the sign, and span 0.15 eV, or 19% of r²SCAN+rVV10's value. RPBE, without dispersion, has the same sign as r²SCAN+rVV10.", "zero_point_term_to_add_eV": {"r²SCAN+rVV10": -0.09}}, {"quantity": "desorption energy of what leaves", "definition": "The energy of the products apart less that of the path's end. It includes the surface's relaxation afterwards, and no barrier to it was searched for.", "eV": {"r²SCAN+rVV10": 0.5, "HSE06-D3(BJ)": 0.51, "rev-vdW-DF2": 0.44, "RPBE": 0.07, "ωB97M-V": 0.47}, "agreement": "The slab's 4 methods with dispersion agree on the sign, and span 0.07 eV, or 14% of r²SCAN+rVV10's value. RPBE, without dispersion, has the same sign as r²SCAN+rVV10.", "zero_point_term_to_add_eV": {"r²SCAN+rVV10": -0.06}}], "rate_constants": {"about": "log₁₀ of rates in s⁻¹ over one saddle at one site, by harmonic transition-state theory. Each takes its method's energies, and r²SCAN+rVV10's quantum vibrations of the atoms that the zero-point terms cover, with those under 50 cm⁻¹ raised to that. The spread is that of the methods with dispersion. It isn't the whole error, since tunnelling, other paths, anharmonic motion and the other atoms' entropy are left out. None is given where a barrier is too low for the theory, or from a molecule that the method binds by under 3kT. They haven't been checked against measurements, and aren't rates of growth or etching.", "tables": [{"of": "From the surface before the step over the saddle. The products lie above this saddle, so the whole step can be far slower.", "rates": [{"celsius": 100, "log10_per_second": {"r²SCAN+rVV10": 0.7, "HSE06-D3(BJ)": -0.1, "rev-vdW-DF2": 2.3, "RPBE": 1.5, "ωB97M-V": -1.2}, "spread_in_decades": 3.5}, {"celsius": 200, "log10_per_second": {"r²SCAN+rVV10": 3.2, "HSE06-D3(BJ)": 2.6, "rev-vdW-DF2": 4.5, "RPBE": 3.8, "ωB97M-V": 1.7}, "spread_in_decades": 2.8}, {"celsius": 300, "log10_per_second": {"r²SCAN+rVV10": 4.8, "HSE06-D3(BJ)": 4.3, "rev-vdW-DF2": 5.9, "RPBE": 5.3, "ωB97M-V": 3.6}, "spread_in_decades": 2.3}, {"celsius": 400, "log10_per_second": {"r²SCAN+rVV10": 6.0, "HSE06-D3(BJ)": 5.6, "rev-vdW-DF2": 6.9, "RPBE": 6.4, "ωB97M-V": 5.0}, "spread_in_decades": 1.9}]}, {"of": "Backwards from the path's end over the saddle. The molecule can desorb instead, so this doesn't rank gases by how readily they react.", "rates": [{"celsius": 100, "log10_per_second": {"r²SCAN+rVV10": 10.1, "HSE06-D3(BJ)": 9.4, "rev-vdW-DF2": 10.0, "RPBE": null, "ωB97M-V": 8.6}, "spread_in_decades": 1.5}, {"celsius": 200, "log10_per_second": {"r²SCAN+rVV10": 10.6, "HSE06-D3(BJ)": 10.0, "rev-vdW-DF2": 10.5, "RPBE": null, "ωB97M-V": 9.4}, "spread_in_decades": 1.2}, {"celsius": 300, "log10_per_second": {"r²SCAN+rVV10": 10.8, "HSE06-D3(BJ)": 10.4, "rev-vdW-DF2": 10.8, "RPBE": null, "ωB97M-V": 9.9}, "spread_in_decades": 0.9}, {"celsius": 400, "log10_per_second": {"r²SCAN+rVV10": 11.1, "HSE06-D3(BJ)": 10.6, "rev-vdW-DF2": 11.0, "RPBE": null, "ωB97M-V": 10.2}, "spread_in_decades": 0.9}]}]}, "notes": ["A separate search over sites and conformers found no product of this equation alone that lies more than 0.05 eV below this path's."], "states": {"about": "All of these are r²SCAN+rVV10's, unless a key names another method. An atom's number is its place in the cell, and a bonded neighbour is any atom within about 1.3 times the sum of the covalent radii, which at a saddle can be a mere contact. Energies count from the surface before the step, with any arriving gas far away. An imaginary wavenumber is from DFT's curvature along a direction that the optimiser's model gave, so its size is a lower limit. Stiff vibrations are the harmonic ones above 1300 cm⁻¹, of the atoms around the reacting bonds alone. A slab's gap and edges are those of the whole thin slab at its k-points, surface states and underside included, so they aren't the material's own. Where a molecule has no bound empty level, its LUMO is a state of its box. The dipole is the whole cell's, and is positive where its positive end is on top.", "in_order": [{"state": "the surface before the step", "is": "a minimum", "energy_eV": 0.0, "lengths_Å": {"H175–Cl181": 2.97, "O174–H175": 0.97, "Sn180–Cl181": 2.33}, "stiff_vibrations_per_cm": [3703], "bonded_neighbours_Å": {"O174": "H175 0.97, Sn144 2.06, Sn180 2.24", "H175": "O174 0.97", "Sn180": "O171 1.96, O174 2.24, Cl181 2.33, Cl183 2.36, Cl182 2.37", "Cl181": "Sn180 2.33"}, "bader_charges_e": {"O174": -1.26, "H175": 0.61, "Sn180": 2.27, "Cl181": -0.55}, "gap_eV": {"r²SCAN+rVV10": 1.9, "HSE06-D3(BJ)": 2.76}, "band_edges_from_the_vacuum_eV": {"r²SCAN+rVV10": {"highest_filled": -7.96, "lowest_empty": -6.05}, "HSE06-D3(BJ)": {"highest_filled": -8.62, "lowest_empty": -5.86}}, "dipole_e_Å": -0.61}, {"state": "the path's start", "is": "a minimum", "energy_eV": 0.0, "lengths_Å": {"H175–Cl181": 3.04, "O174–H175": 0.97, "Sn180–Cl181": 2.32}}, {"state": "the saddle", "is": "a saddle", "energy_eV": 1.01, "lengths_Å": {"H175–Cl181": 1.41, "O174–H175": 1.43, "Sn180–Cl181": 2.93}, "angles_deg": {"O174–H175–Cl181": 147, "Sn180–Cl181–H175": 58}, "imaginary_wavenumber_per_cm": 240, "stiff_vibrations_per_cm": [1560], "bonded_neighbours_Å": {"O174": "Sn180 2.00, Sn144 2.05", "H175": "Cl181 1.41", "Sn180": "O171 1.97, O174 2.00, Cl183 2.30, Cl182 2.31, Cl181 2.93", "Cl181": "H175 1.41, Sn180 2.93"}, "bader_charges_e": {"O174": -1.25, "H175": 0.48, "Sn180": 2.27, "Cl181": -0.51}, "gap_eV": {"r²SCAN+rVV10": 2.12, "HSE06-D3(BJ)": 3.0}, "dipole_e_Å": -0.5}, {"state": "the path's end", "is": "a minimum", "energy_eV": 0.81, "lengths_Å": {"H175–Cl181": 1.33, "O174–H175": 2.8, "Sn180–Cl181": 3.63}, "stiff_vibrations_per_cm": [2313], "bonded_neighbours_Å": {"O174": "Sn180 1.95, Sn144 2.01", "H175": "Cl181 1.33", "Sn180": "O174 1.95, O171 1.97, Cl183 2.30, Cl182 2.30", "Cl181": "H175 1.33"}, "bader_charges_e": {"O174": -1.25, "H175": 0.41, "Sn180": 2.27, "Cl181": -0.44}, "gap_eV": {"r²SCAN+rVV10": 1.81, "HSE06-D3(BJ)": 2.71}, "dipole_e_Å": -0.53}, {"state": "the surface after the step", "is": "a minimum", "bonded_neighbours_Å": {"O174": "Sn180 1.94, Sn144 2.02", "Sn180": "O174 1.94, O171 1.96, Cl183 2.30, Cl182 2.31"}, "bader_charges_e": {"O174": -1.24, "Sn180": 2.26}, "gap_eV": {"r²SCAN+rVV10": 2.22, "HSE06-D3(BJ)": 3.32}, "band_edges_from_the_vacuum_eV": {"r²SCAN+rVV10": {"highest_filled": -7.85, "lowest_empty": -5.63}, "HSE06-D3(BJ)": {"highest_filled": -8.74, "lowest_empty": -5.42}}, "dipole_e_Å": -0.31}, {"state": "the leaving gas", "is": "a molecule of HCl", "lengths_Å": {"H175–Cl181": 1.28}, "stiff_vibrations_per_cm": [2970], "bonded_neighbours_Å": {"H175": "Cl181 1.28", "Cl181": "H175 1.28"}, "bader_charges_e": {"H175": 0.29, "Cl181": -0.29}, "homo_lumo_gap_eV": {"r²SCAN+rVV10": 7.77, "HSE06-D3(BJ)": 8.29}}]}, "structures": {"about": "Positions in Å of the reacting groups and the atoms that hold them, with the vacuum along +z. The slab is periodic in its plane, so two bonded atoms may be printed a cell apart. The minima and saddles are r²SCAN+rVV10's.", "the path's start": "Sn144 5.92 8.29 18.48; O171 8.17 10.52 20.44; O174 5.91 8.58 20.51; H175 5.32 7.95 20.96; Sn180 7.36 9.53 21.92; Cl181 7.84 7.34 22.55; Cl182 5.37 10.60 22.64; Cl183 8.77 10.59 23.48", "the saddle": "Sn144 5.90 8.30 18.49; O171 8.22 10.52 20.47; O174 5.74 8.68 20.49; H175 5.25 7.82 21.53; Sn180 7.24 9.30 21.66; Cl181 5.39 7.36 22.85; Cl182 6.35 10.88 23.09; Cl183 8.88 7.94 22.52", "the path's end": "Sn144 5.89 8.31 18.50; O171 8.23 10.50 20.48; O174 5.66 8.76 20.44; H175 4.23 6.65 21.60; Sn180 7.19 9.23 21.56; Cl181 5.17 6.35 22.49; Cl182 6.30 10.53 23.23; Cl183 8.59 7.64 22.43"}, "run_times": ["search for the lowest product with the learned potential PET-MAD and D3(BJ), 2 runs (183 to 185 atoms): 601 to 882 s each on 16 vCPUs (AMD EPYC).", "first guesses at the step's saddles with the learned potential PET-MAD and D3(BJ), 2 runs (183 to 185 atoms): 468 to 1,173 s each on 16 vCPUs (AMD EPYC, Intel Xeon).", "relaxations with a learned potential, and not DFT, 2 runs (181 to 183 atoms): 21 to 52 s each on one shared H100.", "checks of the proposed structures with the learned potential PET-MAD and D3(BJ), 3 runs (183 to 185 atoms): 59 to 178 s each on 8 vCPUs (AMD EPYC).", "r²SCAN+rVV10 relaxation in our DFT code, with the learned potential PET-MAD choosing the steps, 10 runs (180 to 183 atoms): 53 to 110 s each on 16 vCPUs (AMD EPYC, Intel Xeon).", "r²SCAN+rVV10 single point in our DFT code, with a search for lower electronic states, 14 runs (180 to 183 atoms): 78 to 274 s each on 16 vCPUs (AMD EPYC, Intel Xeon, Intel Xeon 6975P-C).", "r²SCAN+rVV10 relaxation of a molecule in our DFT code, with the learned potential PET-MAD choosing the steps, 2 runs (2 to 5 atoms): 23 to 52 s each on 8 vCPUs (AMD EPYC, Intel Xeon).", "r²SCAN+rVV10 single point of a molecule in our DFT code, with a search for lower electronic states, 2 runs (2 to 5 atoms): 18 to 26 s each on 8 vCPUs (AMD EPYC).", "search for the step's paths with the learned potential PET-MAD and D3(BJ) (183 atoms): 4,500 s on 16 vCPUs (Intel Xeon).", "searches for saddles and their ends with a learned potential, and not DFT, 3 runs (183 atoms): 32 to 471 s each on one shared H100.", "turning groups about their bonds, with no energies: 5 s on 4 vCPUs (AMD EPYC).", "r²SCAN+rVV10 search for saddles and their ends in our DFT code, with the learned potential PET-MAD choosing the steps (183 atoms): 1,517 s on 16 vCPUs (AMD EPYC).", "rev-vdW-DF2 single point of a molecule in our DFT code, with a search for lower electronic states (2 atoms): 31 s on 8 vCPUs (Intel Xeon).", "RPBE single point of a molecule in our DFT code, with a search for lower electronic states (2 atoms): 22 s on 8 vCPUs (Intel Xeon).", "HSE06-D3(BJ) single point of a molecule in our DFT code, with a search for lower electronic states (2 atoms): 40 s on 8 vCPUs (Intel Xeon).", "ωB97M-V single point of a molecule in our DFT code, with a search for lower electronic states (2 atoms): 48 s on 8 vCPUs (AMD EPYC).", "rev-vdW-DF2 single point in our DFT code, with a search for lower electronic states (183 atoms): 57 s on 16 vCPUs (AMD EPYC).", "RPBE single point in our DFT code, with a search for lower electronic states (183 atoms): 69 s on 16 vCPUs (Intel Xeon).", "HSE06-D3(BJ) single point in our DFT code, with a search for lower electronic states (183 atoms): 26 s on one H100.", "ωB97M-V single point in our DFT code, with a search for lower electronic states (183 atoms): 36 s on one H100.", "rev-vdW-DF2 single points on 3 structures in our DFT code, with a search for lower electronic states (183 atoms): 187 s on 16 vCPUs (AMD EPYC).", "RPBE single points on 3 structures in our DFT code, with a search for lower electronic states (183 atoms): 152 s on 16 vCPUs (AMD EPYC).", "HSE06-D3(BJ) single points on 3 structures in our DFT code, with a search for lower electronic states (183 atoms): 57 s on one H100.", "ωB97M-V single points on 3 structures in our DFT code, with a search for lower electronic states (183 atoms): 104 s on one H100.", "r²SCAN+rVV10 force constants by finite differences in our DFT code, 4 runs (181 to 183 atoms): 482 to 1,752 s each on 16 vCPUs (AMD EPYC, Intel Xeon).", "r²SCAN+rVV10 force constants by finite differences in our DFT code (2 atoms): 51 s on 8 vCPUs (Intel Xeon)."]}